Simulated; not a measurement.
{"formula": "Ta9O21(PO4)", "space_group": "I-4", "property": "band gap", "method": {"name": "HSE06, without phonons or spin–orbit coupling, but for the values that name the coupling", "program": "dft"}, "notes": ["HSE06's band edges were sought on its k-mesh, at points where the ground state's bands lie at or near their edges, and where its own levels pointed to a narrower gap. So a place that symmetry doesn't fix is usually taken from those bands, and is only rough.", "The change that spin–orbit coupling makes to the gap is from HSE06 made self-consistent with it.", "Coordinates of k are in the reciprocal axes of the conventional cell."], "structure": {"cell": {"a": 15.613, "c": 3.832}, "sites": [["Ta", "2a", 0, 0, 0], ["Ta", "8g", 0.1067, 0.2198, 0.9915], ["Ta", "8g", 0.1151, 0.6724, 0.0025], ["P", "2c", 0, 0.5, 0.25], ["O", "2b", 0, 0, 0.5], ["O", "8g", 0.0097, 0.7211, 0.9921], ["O", "8g", 0.0525, 0.4359, 0.468], ["O", "8g", 0.054, 0.1154, 0.9969], ["O", "8g", 0.1135, 0.2531, 0.4904], ["O", "8g", 0.1446, 0.6556, 0.5109], ["O", "8g", 0.1757, 0.78, 0.0175]], "relaxed_in": "r²SCAN", "starting_structure": "a calculated one from the Materials Project"}, "values": {"band_gap_eV": 4.35, "gap_type": "indirect", "valence_top_at": "zone-boundary point k = (0.5, 0.5, 0.5)", "conduction_bottom_at": "near k = (1, 0, 0.25)", "least_direct_gap_eV": 4.44, "least_direct_gap_at": "near k = (1, 0, 0.25)", "band_gap_with_spin_orbit_eV": 4.33, "least_direct_gap_with_spin_orbit_eV": 4.42}, "ground_state": {"method": "r²SCAN", "program": "dft", "energy_above_hull_meV_per_atom": 0, "band_gap_eV": 3.3, "band_gap_with_spin_orbit_eV": 3.27, "magnetic_order": "none"}, "notes_on_the_results": {"on_the_method": {"known_error": "In our tests on 35 oxides of early transition metals to which it gave over 4 eV, HSE06's gap was always wider than the measured one, mostly an edge of absorption, by 1.0 eV on average."}}, "run_times": {"this_property": ["HSE06 single point with band energies, 2 runs (35 atoms, 24 k-points): 58 s (bands at 2 k-points) and 2.1 min (bands at 4 k-points) on 16 vCPUs (AMD EPYC).", "HSE06+SOC single point with band energies (35 atoms, 24 k-points, bands at 2 k-points): 7.2 min on 32 vCPUs (AMD EPYC).", "Together these used 4.7 vCPU-hours."]}}